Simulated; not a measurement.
{"formula": "Hf7ZrO16", "space_group": "P-1", "property": "point defect", "of": {"defect": "interstitial O"}, "method": {"name": "HSE06 supercell at one k-point, with the atoms held where r²SCAN left them after a search in PBEsol, and corrected for its size", "program": "VASP 6.6.1, with our DFT code for the band gap and the permittivities, and pydefect 0.10.1 for the correction", "known_error": "This sort of defect wasn't checked systematically, but donors' levels deeper than 0.1 eV were 0.3 eV from measured ones on average, and anion vacancies' 0.5 eV."}, "notes": ["Charges from +2 to −2 were calculated, in a supercell of 96 atoms whose images lie 10.2 Å apart. There, at one mean-value k-point, away from Γ, VASP relaxed 16 defect structures with PBEsol, and then, with r²SCAN, the best at each charge that the defect held. A relaxation stops, often at its first step in the second functional, once it is predicted to gain under 4 meV more in the first or 8 meV in the second, and that gain is counted. One that runs out of steps may have up to 50 meV left. The size correction (after Kumagai and Oba) uses a static permittivity of 15 to 20 by axis.", "Each charge's spin was chosen at a k-point that splits degenerate levels, and in PBEsol unless another came close there, so a higher one may be the true one. Only its likeliest places were calculated, so a lower one may have been missed. Only the nearest neighbours are listed, so longer bonds may be left out.", "The remaining notes are on the crystal's structure and ground state.", "The gap in r²SCAN is typically 20 to 30% too narrow, by our tests."], "caution": "Some of these results are doubtful; see the notes after them.", "structure": {"cell": {"a": 8.501, "b": 8.502, "c": 9.49, "alpha": 110.88, "beta": 108.04, "gamma": 104.81}, "sites": [["Hf", "2i", 0.1248, 0.1172, 0.284], ["Hf", "2i", 0.1249, 0.6171, 0.784], ["Hf", "2i", 0.1667, 0.4087, 0.0337], ["Hf", "2i", 0.166, 0.9085, 0.5341], ["Hf", "2i", 0.3331, 0.091, 0.9659], ["Hf", "2i", 0.3327, 0.59, 0.4655], ["Hf", "2i", 0.375, 0.3833, 0.7161], ["Zr", "2i", 0.3758, 0.8832, 0.2169], ["O", "2i", 0.0886, 0.1317, 0.887], ["O", "2i", 0.0887, 0.6315, 0.387], ["O", "2i", 0.1094, 0.6458, 0.0139], ["O", "2i", 0.1103, 0.1475, 0.5154], ["O", "2i", 0.1317, 0.345, 0.2349], ["O", "2i", 0.1318, 0.8452, 0.7348], ["O", "2i", 0.2442, 0.9525, 0.3635], ["O", "2i", 0.2447, 0.4518, 0.8629], ["O", "2i", 0.2551, 0.0494, 0.1371], ["O", "2i", 0.2552, 0.5479, 0.637], ["O", "2i", 0.3667, 0.1546, 0.7648], ["O", "2i", 0.3678, 0.6529, 0.2649], ["O", "2i", 0.3896, 0.3528, 0.4847], ["O", "2i", 0.3895, 0.8528, 0.9837], ["O", "2i", 0.4098, 0.8668, 0.612], ["O", "2i", 0.4113, 0.368, 0.1122]], "relaxed_in": "r²SCAN", "starting_structure": "an ordered model of a disordered alloy, made by putting other elements into a structure from the Materials Project or the Crystallography Open Database and relaxing it with the learned potential PET-OMat"}, "values": {"host_band_gap_eV": 5.58, "stable_charges": [2, 1, 0, -2], "transition_levels": [{"charges": "+2/+1", "above_valence_band_eV": 0.33, "below_conduction_band_eV": 5.25}, {"charges": "+1/0", "above_valence_band_eV": 0.88, "below_conduction_band_eV": 4.71}, {"charges": "0/-2", "above_valence_band_eV": 2.41, "below_conduction_band_eV": 3.18}]}, "ground_state": {"method": "r²SCAN", "program": "our DFT code", "energy_above_hull_meV_per_atom": 0, "magnetic_order": "none"}, "notes_on_the_results": {"notes": ["VASP then ran HSE06 on five of the defect's structures and on the perfect cell, with the atoms held. Those are the states that were stable in r²SCAN or might become so, and the hybrid hasn't tested any other charge. The valence-band top is the perfect cell's highest level, moved by r²SCAN's step from its k-point to the true top, and the gap of 5.6 eV is HSE06's by our DFT code. These values leave out spin–orbit coupling, which hardly changes the ground state's gap.", "As the Fermi level rises through the gap, the defect's charge goes from +2 to +1, then 0, then −2. (+2/+1) lies 0.33 eV above the valence-band top and 5.25 eV below the conduction-band bottom. (+1/0) lies 0.88 eV above the valence-band top and 4.71 eV below the conduction-band bottom. (0/−2) lies 2.41 eV above the valence-band top and 3.18 eV below the conduction-band bottom. It takes more than one electron at once (negative U), and there the charge −1 lies 0.38 eV higher.", "Counting from the valence-band top, the study from r²SCAN's energies, in the same gap, has (+2/+1) at 0.53 eV; (+1/0) at 1.00 eV; (0/−2) at 2.26 eV.", "At a charge of −2, it has 2 Hf at 2.06 to 2.19 Å, 1 Zr at 2.12 Å and 3 O at 2.35 to 2.51 Å, and one O atom has moved 1.0 Å away from it. At a charge of 0, it has 1 O at 1.51 Å. At a charge of +1, with one unpaired electron and 72% of the atoms' spin on two O, it has 1 O at 1.46 Å. At a charge of +2, it has 1 O at 1.41 Å.", "At a charge of +1, HSE06 leaves a force of 1.6 eV/Å, net of any in the perfect cell, on an atom, so that state might gain up to some tenths of an eV by relaxing.", "In the study in r²SCAN, the last hole at a charge of +2 is bound hardly more deeply, if at all, than one that traps itself in the perfect crystal, which gains 0.40 eV with its self-interaction avoided. So it may belong or pass to the host, and that charge may not be stable. HSE06 often makes so wide a gap too narrow, by a few tenths of an eV or, in the widest, by over 2 eV, so levels may lie further from one edge or both than is given, and one just inside the true gap may be missed."]}, "run_times": {"this_property": ["Our DFT code, r²SCAN single point (48 atoms, 3×3×3 k-mesh): 46 s on 4 vCPUs (Intel Xeon 6975P-C).", "Our DFT code, HSE06 single point with band energies (48 atoms, 12 k-points, bands at 3 k-points): 4.9 min on 32 vCPUs (AMD EPYC).", "Our DFT code, r²SCAN single point with band energies (48 atoms, 36 k-points, bands at 4 k-points): 65 s on 4 vCPUs (Intel Xeon 6975P-C).", "Our DFT code, r²SCAN DFPT Γ-point phonons, permittivity and Born charges with their ground state (48 atoms, 3×3×3 k-mesh, further k-points of its own for the field's response): 13 s on one H100 GPU.", "pydefect, finite-size charge corrections, 19 runs: 2 to 3 s each on 4 vCPUs, summing to 42 s.", "Its runs, timed or not, include those on the perfect crystal, and the semilocal search for the defect's structures."]}}